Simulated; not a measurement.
{"formula": "C12H20AuF6N4Sb", "space_group": "P-1", "property": "Bader charges", "method": {"name": "r²SCAN+rVV10, with Bader's analysis of the density", "program": "our DFT code", "known_error": "In our tests on over 100 crystals, our DFT code's and VASP's mean charges of an element differed by 0.01 e in the median, and by about 0.3 e at most, in perchlorates, where our DFT code's match a calculation with all the electrons."}, "notes": ["Sites are numbered by element in the order of the structure's list, and are given only where an element's atoms differ by 0.05 e or more.", "A Bader charge is not an oxidation state: in a salt it's usually smaller, and in an alloy it also counts how the atoms share the space.", "Our own script averages the atoms' charges, and gives any maximum of the density on a bond between two like atoms of a non-metal or metalloid to those atoms.", "The values leave out spin–orbit coupling.", "The remaining notes are on the crystal's structure and ground state.", "In a crystal of molecules, the gap in r²SCAN+rVV10 was typically 35 to 45% narrower than by G₀W₀ in our tests."], "values": {"mean_charges_e": {"N": -0.82, "H": 0.07, "Au": 0.44, "Sb": 3.39, "C": 0.2, "F": -0.73}, "charges_of_unlike_sites_e": {"N1": -0.77, "N2": -0.88, "H1": 0.04, "H2": 0.07, "H3": 0.09, "H4": 0.08, "H5": 0.05, "H6": 0.11, "H7": 0.06, "H8": 0.08, "H9": 0.06, "H10": 0.06, "C1": 0.01, "C2": 0.47, "C3": 0.31, "C4": -0.01, "C5": 0.43, "C6": -0.01}, "mean_basin_volumes_Å3": {"N": 10.2, "H": 6.0, "Au": 29.7, "Sb": 8.1, "C": 9.7, "F": 16.0}}, "structure": {"cell": {"a": 7.155, "b": 7.652, "c": 8.169, "alpha": 87.02, "beta": 82.48, "gamma": 70.91}, "sites": [["N", "2i", 0.1162, 0.7337, 0.9339], ["N", "2i", 0.2014, 0.5958, 0.0399], ["H", "2i", 0.0373, 0.287, 0.4081], ["H", "2i", 0.0004, 0.9115, 0.6636], ["H", "2i", 0.2569, 0.502, 0.2758], ["H", "2i", 0.0346, 0.6934, 0.2643], ["H", "2i", 0.193, 0.7519, 0.5364], ["H", "2i", 0.3095, 0.3742, 0.6946], ["H", "2i", 0.2889, 0.2076, 0.1226], ["H", "2i", 0.2718, 0.7268, 0.2302], ["H", "2i", 0.5043, 0.2723, 0.1134], ["H", "2i", 0.5337, 0.845, 1.0547], ["Au", "1a", 0, 0, 0], ["Sb", "1f", 0.5, 0, 0.5], ["C", "2i", 0.0719, 0.7655, 0.6362], ["C", "2i", 0.1496, 0.6586, 0.7832], ["C", "2i", 0.1901, 0.6324, 0.2134], ["C", "2i", 0.2588, 0.4714, 0.7943], ["C", "2i", 0.2891, 0.4349, 0.9584], ["C", "2i", 0.393, 0.2586, 0.0399], ["F", "2i", 0.2642, 0.0644, 0.6506], ["F", "2i", 0.3634, 0.9471, 0.3351], ["F", "2i", 0.4341, 0.2502, 0.4278]], "relaxed_in": "r²SCAN+rVV10", "starting_structure": "a measured one from the Crystallography Open Database"}, "ground_state": {"method": "r²SCAN+rVV10", "program": "our DFT code", "energy_above_hull_meV_per_atom": 200, "magnetic_order": "none"}, "notes_on_the_results": {"notes": ["The remaining notes are on the crystal's structure and ground state.", "Its volume ends 10% smaller than in the measured structure from which it began. The calculation leaves out thermal and zero-point expansion."]}, "run_times": {"this_property": ["Our DFT code, r²SCAN+rVV10 single point with Bader charges (44 atoms, 120 k-points): 24 s on 16 vCPUs (AMD EPYC)."]}}